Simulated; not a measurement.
{"formula": "Ca6N3Br2Cl", "space_group": "P-3m1", "property": "band gap", "method": {"name": "HSE06, without phonons or spin–orbit coupling, but for the values that name the coupling", "program": "dft", "known_error": "In our tests on 150 semiconductors to which it gave 1 to 4 eV, HSE06 missed the measured gap by 0.3 eV on average, and was up to about 1 eV too narrow in ionic ones."}, "values": {"band_gap_eV": 3.54, "gap_type": "direct", "valence_top_at": "M", "conduction_bottom_at": "M", "least_direct_gap_eV": 3.54, "band_gap_with_spin_orbit_eV": 3.54}, "structure": {"cell": {"a": 3.684, "c": 20.294}, "sites": [["Ca", "2c", 0, 0, 0.2789], ["Ca", "2d", "1/3", "2/3", 0.0599], ["Ca", "2d", "1/3", "2/3", 0.6012], ["N", "1a", 0, 0, 0], ["N", "2d", "1/3", "2/3", 0.3389], ["Br", "2d", "1/3", "2/3", 0.8306], ["Cl", "1b", 0, 0, 0.5]], "relaxed_in": "r²SCAN", "starting_structure": "a calculated one from the Materials Project"}, "ground_state": {"method": "r²SCAN", "program": "dft", "energy_above_hull_meV_per_atom": 1, "band_gap_eV": 2.77, "magnetic_order": "none"}, "notes_on_the_results": {"notes": ["The valence bands are as high at Γ, to within 0.01 eV.", "Spin–orbit coupling doesn't change the gap in r²SCAN on this structure, and so is taken not to change HSE06's."]}, "run_times": {"this_property": ["HSE06 single point with band energies (12 atoms, 36 k-points, bands at 3 k-points): 19 s on 16 vCPUs (AMD EPYC).", "r²SCAN+SOC single point with band energies (12 atoms, 36 k-points, with a search for the band edges over many further k-points): 15 s on 16 vCPUs (AMD EPYC).", "Together these used 9.1 vCPU-minutes.", "Of these, the runs added for a study of the band edges with spin–orbit coupling (methods run: r²SCAN+SOC) used 4.0 vCPU-minutes.", "A calculation may also rest on runs that weren't added for it."]}}